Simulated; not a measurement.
{"formula": "Y3InS6", "space_group": "Pnnm", "property": "elastic stiffness", "method": {"name": "r²SCAN, from the stresses under strains of about 1% with the atoms relaxed, at 0 K", "program": "dft", "known_error": "In our tests of r²SCAN on semiconductors and insulators without moments, the bulk modulus was typically 6% from the measured one (167 crystals), and the shear modulus 4%, mostly too high (57)."}, "notes": ["The constants are the independent ones, in Voigt's notation, with x along a and y in the plane of a and b.", "The first three moduli are a polycrystal's, as Hill's means of Reuss's and Voigt's bounds, and they give the sound speeds and the Debye temperature. The hydrostatic bulk modulus is a single crystal's, in the limit of zero pressure. The minimum conductivity is Cahill's estimate of what vibrations alone would carry in the same solid fully disordered, at high temperature, and isn't the crystal's.", "An elastically stable crystal can still have unstable vibrations.", "The remaining notes are on the crystal's structure and ground state.", "The gap in r²SCAN is typically 20 to 30% too narrow, by our tests."], "values": {"bulk_modulus_GPa": 85.1, "shear_modulus_GPa": 41.0, "young_modulus_GPa": 106, "poisson_ratio": 0.29, "elastically_stable": true, "elastic_constants_GPa": {"C11": 125, "C12": 69.3, "C13": 48.7, "C22": 148, "C23": 51.1, "C33": 157, "C44": 41.3, "C55": 40.1, "C66": 39.0}, "density_g_per_cm3": 4.45, "hydrostatic_bulk_modulus_GPa": 84.9, "bulk_modulus_bounds_GPa": [84.9, 85.4], "shear_modulus_bounds_GPa": [40.5, 41.5], "universal_anisotropy_index": 0.13, "bulk_over_shear_modulus": 2.08, "young_moduli_along_x_y_z_GPa": [88.6, 105, 133], "linear_compressibilities_along_x_y_z_per_TPa": [4.69, 3.23, 3.87], "longitudinal_sound_speed_km_per_s": 5.6, "transverse_sound_speed_km_per_s": 3.03, "mean_sound_speed_km_per_s": 3.39, "debye_temperature_K": 363, "minimum_lattice_thermal_conductivity_W_per_m_K": 0.84}, "structure": {"cell": {"a": 13.51, "b": 16.473, "c": 3.847}, "sites": [["Y", "4g", 0.2488, 0.1073, 0], ["Y", "4g", 0.3105, 0.8543, 0], ["Y", "4g", 0.4612, 0.2757, 0], ["In", "2a", 0, 0, 0], ["In", "2c", 0, 0.5, 0], ["S", "4g", 0.1116, 0.8824, 0], ["S", "4g", 0.1126, 0.2539, 0], ["S", "4g", 0.1821, 0.713, 0], ["S", "4g", 0.1919, 0.4796, 0], ["S", "4g", 0.404, 0.5861, 0], ["S", "4g", 0.4805, 0.1047, 0]], "relaxed_in": "r²SCAN", "starting_structure": "a calculated one from the Materials Cloud three-dimensional crystals database, as copied in the data set Massive Atomic Diversity"}, "ground_state": {"method": "r²SCAN", "program": "dft", "energy_above_hull_meV_per_atom": 12, "magnetic_order": "none"}, "run_times": {"this_property": ["r²SCAN relaxation in a fixed cell for the elastic constants, 7 runs (40 atoms, 24 k-points): from 20 s (3 steps) to 52 s (5 steps) on 16 vCPUs (AMD EPYC), summing to 3.9 min."]}}